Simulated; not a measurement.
{"formula": "InTe2Se", "space_group": "P2_1/m", "property": "one free layer's structure and bands, and the energy to peel it off the crystal", "method": {"name": "r²SCAN+rVV10", "program": "dft", "known_error": "In our tests its exfoliation energies lay within the wide scatter of measurements for three crystals and 35% under the one measurement for a fourth, and of gapless layers only graphene has been compared, whose work function it put 0.3 eV too low."}, "notes": ["The layer's values leave out spin–orbit coupling.", "The shortest contact between the crystal's layers is Te–Te.", "The layer was relaxed with about 14 Å of vacuum between its images, keeping its symmetry, and wasn't tested for distortions or unstable vibrations. Its cell is converged to about 0.3% by its stress, with any steps made between relaxations in fixed cells.", "The space group and the ground state are the bulk crystal's, as are the sizes of the errors in the later notes, though their warnings about the method hold for the layer too."], "values": {"exfoliation_energy_meV_per_Å2": 25.6, "exfoliation_energy_meV_per_atom": 60, "layer_band_gap_eV": 0.0, "layer_states_at_fermi_level_per_eV_per_atom": 0.18, "layer_work_function_eV": 4.79, "layer_magnetic_order": "none", "layer_thickness_between_outermost_nuclei_Å": 9.09, "layer_strain_when_freed_percent": {"least": -1.0, "greatest": 0.7}, "layer_spacing_in_the_crystal_Å": 12.59, "shortest_contact_between_layers_Å": 3.76}, "structure": {"free_layer": {"layer_group_in_its_standard_setting": "p2_1/m11", "cell": {"a": 4.247, "b": 4.438, "gamma": 90.0}, "columns": ["element", "x", "y", "height_Å"], "atoms": [["In", 0.25, 0.895, -1.46], ["In", 0.75, 0.105, 1.46], ["Te", 0.75, 0.2819, -4.544], ["Te", 0.25, 0.78, -4.257], ["Te", 0.75, 0.22, 4.257], ["Te", 0.25, 0.7181, 4.544], ["Se", 0.75, 0.2731, -1.091], ["Se", 0.25, 0.7269, 1.091]], "relaxed_in": "r²SCAN+rVV10"}, "bulk_crystal": {"cell": {"a": 4.406, "b": 4.289, "c": 12.587, "beta": 90.52}, "sites": [["In", "2e", 0.1025, 0.25, 0.117], ["Te", "2e", 0.2194, 0.25, 0.3411], ["Te", "2e", 0.2811, 0.25, 0.6391], ["Se", "2e", 0.2726, 0.25, 0.915]], "relaxed_in": "r²SCAN+rVV10", "starting_structure": "a calculated one from the Alexandria database"}}, "ground_state": {"method": "r²SCAN+rVV10", "program": "dft", "energy_above_hull_meV_per_atom": 85, "magnetic_order": "none"}, "run_times": {"this_property": ["r²SCAN+rVV10 single point, 11 runs (8 atoms): from 8 s (169 k-points, cell with vacuum) to 39 s (1,014 k-points) on 16 vCPUs, summing to 4.6 min.", "r²SCAN+rVV10 relaxation in a fixed cell, 6 runs (8 atoms, 169 k-points, cell with vacuum): from 9 s (5 steps) to 20 s (6 steps) on 16 vCPUs, summing to 92 s.", "r²SCAN+rVV10 single point with band energies (8 atoms, 169 k-points, bands at 148 k-points, cell with vacuum): 17 s on 16 vCPUs (AMD EPYC).", "Together these used 1.7 vCPU-hours."]}}